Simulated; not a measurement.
{"material": "amorphous B₀.₆Lu₀.₄O₁.₅ on GaN", "family": "amorphous insulators on GaN and silicon carbide", "design": {"channel": "GaN", "host": "B", "guest": "Lu", "share": 0.4, "nitrogen": 0}, "what": "one periodic stack of amorphous B₀.₆Lu₀.₄O₁.₅ and GaN(0001), with two interfaces", "formula": "Ga120Lu20B30H18N120O84", "method": "Quenched from the melt with the learned potential PET-MAD, and partly relaxed in r²SCAN with the channel's inner planes held. The barriers use this stack's line-up, HSE06 edges for the channel, and dielectric-dependent PBE0 edges for the vibrating glass. The channel is two mirrored halves, whose backs are capped with hydrogen and face each other across a gap.", "check_against_measurements": {"summary": "Barriers for holes were compared with 18 photoemission values from three groups, mostly of simple oxides on GaN. A change of insulator within one group's values was 0.63 eV off, against 1.03 eV for predicting no change, but among the metal oxides alone it was hardly better than predicting no change. Barriers for electrons failed the same check (1.6 eV off, no better than no change), and oxynitrides, the interface's own dipole and the other properties are unchecked.", "properties": {"barrier for holes": {"bar": "missed, with an error in a change of 0.63 eV, where 0.5 was allowed and predicting no change gives 1.03", "least_change_taken_as_resolved": "0.65 eV"}}, "failed": {"barrier for electrons": "an error in a change of 1.63 eV, against a bar of 0.50 and 1.60 for predicting no change"}}, "known_limit": "Against 12 measured cases on GaN and SiC, ten of this method's conduction edges were within about 0.8 eV, as often high as low. MgO's was about 3 eV too low, and that of an oxide of Al and Ti 1.5 eV too high. So a change in the barrier for electrons between insulators was no better than predicting none.", "caveats": ["By our own rule, a cell is partly crystallised if its cations' strongest Bragg peak is over half a perfect crystal's. Glassy ones have 0.15 to 0.4 of it, and some lie between.", "The hybrid's gaps of these glasses can miss those of real films by about 2 eV either way. Silica's is 9.9 eV against a measured 8.9 (Afanas'ev and Stesmans, 2000), and MgO's barriers on GaN are 2.3 eV for holes and 0.1 for electrons, against a measured 1.2 and 2.8 (Supardan and colleagues, 2019)."], "quench_ps": 14.4, "partly_crystallised": false, "strongest_bragg_peak_of_the_cations": 0.16, "barriers_ev": {"electrons": 2.967, "holes": 1.521}, "r2scan_gap_at_one_k_point_ev": 2.369, "largest_force_left_ev_angstrom": 0.127, "structure_from_learned_potential": {"lattice_angstrom": [[9.567, 5.524, 0.0], [-9.567, 5.524, 0.0], [0.0, 0.0, 45.526]], "sites_fractional": [["Ga", 0.9987, 0.4958, 0.615], ["Ga", 0.17, 0.8375, 0.6139], ["Ga", 0.0016, 0.9988, 0.6145], ["Ga", 0.1676, 0.3319, 0.6159], ["Ga", 0.3306, 0.6702, 0.6158], ["Ga", 0.3338, 0.1717, 0.6141], ["Ga", 0.4961, 0.4979, 0.6169], ["Ga", 0.6703, 0.8405, 0.6192], ["Ga", 0.503, 0.0095, 0.6198], ["Ga", 0.6669, 0.3384, 0.6127], ["Ga", 0.8349, 0.6636, 0.616], ["Ga", 0.8334, 0.166, 0.615], ["N", 0.1624, 0.666, 0.6012], ["N", 0.3372, 0.0048, 0.6021], ["N", 0.165, 0.1655, 0.6006], ["N", 0.3327, 0.5041, 0.6025], ["N", 0.502, 0.8396, 0.6048], ["N", 0.5004, 0.3369, 0.6004], ["N", 0.6661, 0.6692, 0.6051], ["N", 0.8342, 0.9996, 0.6019], ["N", 0.6679, 0.1695, 0.6022], ["N", 0.8365, 0.5005, 0.6002], ["N", 0.9998, 0.8306, 0.6018], ["N", 0.0011, 0.3302, 0.6018], ["Ga", 0.1659, 0.6661, 0.5587], ["Ga", 0.3349, 0.0011, 0.5592], ["Ga", 0.1662, 0.1666, 0.5585], ["Ga", 0.3333, 0.5005, 0.5595], ["Ga", 0.5009, 0.8349, 0.5606], ["Ga", 0.4999, 0.3341, 0.5583], ["Ga", 0.6663, 0.6673, 0.5604], ["Ga", 0.8331, 0.9995, 0.5592], ["Ga", 0.6663, 0.1662, 0.5592], ["Ga", 0.8344, 0.5004, 0.5583], ["Ga", 0.9999, 0.8327, 0.5589], ["Ga", 0.0003, 0.3326, 0.559], ["N", 0.0, 0.5, 0.5452], ["N", 0.1667, 0.8333, 0.5452], ["N", 0.0, 0.0, 0.5452], ["N", 0.1667, 0.3333, 0.5452], ["N", 0.3333, 0.6667, 0.5452], ["N", 0.3333, 0.1667, 0.5452], ["N", 0.5, 0.5, 0.5452], ["N", 0.6667, 0.8333, 0.5452], ["N", 0.5, 0.0, 0.5452], ["N", 0.6667, 0.3333, 0.5452], ["N", 0.8333, 0.6667, 0.5452], ["N", 0.8333, 0.1667, 0.5452], ["Ga", 0.0, 0.5, 0.5022], ["Ga", 0.1667, 0.8333, 0.5022], ["Ga", 0.0, 0.0, 0.5022], ["Ga", 0.1667, 0.3333, 0.5022], ["Ga", 0.3333, 0.6667, 0.5022], ["Ga", 0.3333, 0.1667, 0.5022], ["Ga", 0.5, 0.5, 0.5022], ["Ga", 0.6667, 0.8333, 0.5022], ["Ga", 0.5, 0.0, 0.5022], ["Ga", 0.6667, 0.3333, 0.5022], ["Ga", 0.8333, 0.6667, 0.5022], ["Ga", 0.8333, 0.1667, 0.5022], ["N", 0.1667, 0.6667, 0.4881], ["N", 0.3333, 1.0, 0.4881], ["N", 0.1667, 0.1667, 0.4881], ["N", 0.3333, 0.5, 0.4881], ["N", 0.5, 0.8333, 0.4881], ["N", 0.5, 0.3333, 0.4881], ["N", 0.6667, 0.6667, 0.4881], ["N", 0.8333, 1.0, 0.4881], ["N", 0.6667, 0.1667, 0.4881], ["N", 0.8333, 0.5, 0.4881], ["N", 0.0, 0.8333, 0.4881], ["N", 1.0, 0.3333, 0.4881], ["Ga", 0.1667, 0.6667, 0.4452], ["Ga", 0.3333, 1.0, 0.4452], ["Ga", 0.1667, 0.1667, 0.4452], ["Ga", 0.3333, 0.5, 0.4452], ["Ga", 0.5, 0.8333, 0.4452], ["Ga", 0.5, 0.3333, 0.4452], ["Ga", 0.6667, 0.6667, 0.4452], ["Ga", 0.8333, 1.0, 0.4452], ["Ga", 0.6667, 0.1667, 0.4452], ["Ga", 0.8333, 0.5, 0.4452], ["Ga", 0.0, 0.8333, 0.4452], ["Ga", 1.0, 0.3333, 0.4452], ["N", 0.0, 0.5, 0.4311], ["N", 0.1667, 0.8333, 0.4311], ["N", 0.0, 0.0, 0.4311], ["N", 0.1667, 0.3333, 0.4311], ["N", 0.3333, 0.6667, 0.4311], ["N", 0.3333, 0.1667, 0.4311], ["N", 0.5, 0.5, 0.4311], ["N", 0.6667, 0.8333, 0.4311], ["N", 0.5, 0.0, 0.4311], ["N", 0.6667, 0.3333, 0.4311], ["N", 0.8333, 0.6667, 0.4311], ["N", 0.8333, 0.1667, 0.4311], ["Ga", 0.0, 0.5, 0.3881], ["Ga", 0.1667, 0.8333, 0.3881], ["Ga", 0.0, 0.0, 0.3881], ["Ga", 0.1667, 0.3333, 0.3881], ["Ga", 0.3333, 0.6667, 0.3881], ["Ga", 0.3333, 0.1667, 0.3881], ["Ga", 0.5, 0.5, 0.3881], ["Ga", 0.6667, 0.8333, 0.3881], ["Ga", 0.5, 0.0, 0.3881], ["Ga", 0.6667, 0.3333, 0.3881], ["Ga", 0.8333, 0.6667, 0.3881], ["Ga", 0.8333, 0.1667, 0.3881], ["N", 0.1667, 0.6667, 0.374], ["N", 0.3333, 1.0, 0.374], ["N", 0.1667, 0.1667, 0.374], ["N", 0.3333, 0.5, 0.374], ["N", 0.5, 0.8333, 0.374], ["N", 0.5, 0.3333, 0.374], ["N", 0.6667, 0.6667, 0.374], ["N", 0.8333, 1.0, 0.374], ["N", 0.6667, 0.1667, 0.374], ["N", 0.8333, 0.5, 0.374], ["N", 0.0, 0.8333, 0.374], ["N", 1.0, 0.3333, 0.374], ["H", 0.3333, 1.0, 0.3516], ["H", 0.1667, 0.1667, 0.3516], ["H", 0.3333, 0.5, 0.3516], ["H", 0.5, 0.8333, 0.3516], ["H", 0.6667, 0.6667, 0.3516], ["H", 0.6667, 0.1667, 0.3516], ["H", 0.8333, 0.5, 0.3516], ["H", 0.0, 0.8333, 0.3516], ["H", 1.0, 0.3333, 0.3516], ["Ga", 0.9924, 0.4925, 0.9991], ["Ga", 0.1625, 0.8274, 0.001], ["Ga", 0.0038, 0.9975, 0.9991], ["Ga", 0.1622, 0.3264, 0.0], ["Ga", 0.331, 0.67, 0.9998], ["Ga", 0.3266, 0.1608, 0.9998], ["Ga", 0.4954, 0.5018, 0.002], ["Ga", 0.6706, 0.8358, 0.0013], ["Ga", 0.4979, 0.9967, 0.0044], ["Ga", 0.6589, 0.321, 0.0012], ["Ga", 0.8192, 0.6522, 0.9998], ["Ga", 0.8324, 0.1578, 0.0022], ["N", 0.1601, 0.6579, 0.0139], ["N", 0.3287, 0.9958, 0.0152], ["N", 0.1647, 0.1643, 0.0153], ["N", 0.3268, 0.4997, 0.0132], ["N", 0.4994, 0.8288, 0.0149], ["N", 0.4955, 0.3314, 0.0129], ["N", 0.6638, 0.6661, 0.0152], ["N", 0.8389, 0.9955, 0.0157], ["N", 0.6677, 0.1626, 0.0162], ["N", 0.8261, 0.4909, 0.0137], ["N", 0.9911, 0.8215, 0.0124], ["N", 0.9975, 0.3299, 0.0136], ["Ga", 0.1658, 0.6652, 0.0569], ["Ga", 0.3322, 0.9999, 0.0576], ["Ga", 0.1661, 0.1661, 0.0572], ["Ga", 0.3319, 0.5, 0.0568], ["Ga", 0.5001, 0.832, 0.0576], ["Ga", 0.4991, 0.3327, 0.0568], ["Ga", 0.6672, 0.6673, 0.0576], ["Ga", 0.8348, 0.9994, 0.0577], ["Ga", 0.6676, 0.1668, 0.0582], ["Ga", 0.8329, 0.4992, 0.0569], ["Ga", 0.9984, 0.832, 0.0563], ["Ga", 0.0002, 0.3333, 0.0567], ["N", 0.0, 0.5, 0.0711], ["N", 0.1667, 0.8333, 0.0711], ["N", 0.0, 0.0, 0.0711], ["N", 0.1667, 0.3333, 0.0711], ["N", 0.3333, 0.6667, 0.0711], ["N", 0.3333, 0.1667, 0.0711], ["N", 0.5, 0.5, 0.0711], ["N", 0.6667, 0.8333, 0.0711], ["N", 0.5, 0.0, 0.0711], ["N", 0.6667, 0.3333, 0.0711], ["N", 0.8333, 0.6667, 0.0711], ["N", 0.8333, 0.1667, 0.0711], ["Ga", 0.0, 0.5, 0.1141], ["Ga", 0.1667, 0.8333, 0.1141], ["Ga", 0.0, 0.0, 0.1141], ["Ga", 0.1667, 0.3333, 0.1141], ["Ga", 0.3333, 0.6667, 0.1141], ["Ga", 0.3333, 0.1667, 0.1141], ["Ga", 0.5, 0.5, 0.1141], ["Ga", 0.6667, 0.8333, 0.1141], ["Ga", 0.5, 0.0, 0.1141], ["Ga", 0.6667, 0.3333, 0.1141], ["Ga", 0.8333, 0.6667, 0.1141], ["Ga", 0.8333, 0.1667, 0.1141], ["N", 0.1667, 0.6667, 0.1282], ["N", 0.3333, 1.0, 0.1282], ["N", 0.1667, 0.1667, 0.1282], ["N", 0.3333, 0.5, 0.1282], ["N", 0.5, 0.8333, 0.1282], ["N", 0.5, 0.3333, 0.1282], ["N", 0.6667, 0.6667, 0.1282], ["N", 0.8333, 1.0, 0.1282], ["N", 0.6667, 0.1667, 0.1282], ["N", 0.8333, 0.5, 0.1282], ["N", 0.0, 0.8333, 0.1282], ["N", 1.0, 0.3333, 0.1282], ["Ga", 0.1667, 0.6667, 0.1711], ["Ga", 0.3333, 1.0, 0.1711], ["Ga", 0.1667, 0.1667, 0.1711], ["Ga", 0.3333, 0.5, 0.1711], ["Ga", 0.5, 0.8333, 0.1711], ["Ga", 0.5, 0.3333, 0.1711], ["Ga", 0.6667, 0.6667, 0.1711], ["Ga", 0.8333, 1.0, 0.1711], ["Ga", 0.6667, 0.1667, 0.1711], ["Ga", 0.8333, 0.5, 0.1711], ["Ga", 0.0, 0.8333, 0.1711], ["Ga", 1.0, 0.3333, 0.1711], ["N", 0.0, 0.5, 0.1852], ["N", 0.1667, 0.8333, 0.1852], ["N", 0.0, 0.0, 0.1852], ["N", 0.1667, 0.3333, 0.1852], ["N", 0.3333, 0.6667, 0.1852], ["N", 0.3333, 0.1667, 0.1852], ["N", 0.5, 0.5, 0.1852], ["N", 0.6667, 0.8333, 0.1852], ["N", 0.5, 0.0, 0.1852], ["N", 0.6667, 0.3333, 0.1852], ["N", 0.8333, 0.6667, 0.1852], ["N", 0.8333, 0.1667, 0.1852], ["Ga", 0.0, 0.5, 0.2282], ["Ga", 0.1667, 0.8333, 0.2282], ["Ga", 0.0, 0.0, 0.2282], ["Ga", 0.1667, 0.3333, 0.2282], ["Ga", 0.3333, 0.6667, 0.2282], ["Ga", 0.3333, 0.1667, 0.2282], ["Ga", 0.5, 0.5, 0.2282], ["Ga", 0.6667, 0.8333, 0.2282], ["Ga", 0.5, 0.0, 0.2282], ["Ga", 0.6667, 0.3333, 0.2282], ["Ga", 0.8333, 0.6667, 0.2282], ["Ga", 0.8333, 0.1667, 0.2282], ["N", 0.1667, 0.6667, 0.2423], ["N", 0.3333, 1.0, 0.2423], ["N", 0.1667, 0.1667, 0.2423], ["N", 0.3333, 0.5, 0.2423], ["N", 0.5, 0.8333, 0.2423], ["N", 0.5, 0.3333, 0.2423], ["N", 0.6667, 0.6667, 0.2423], ["N", 0.8333, 1.0, 0.2423], ["N", 0.6667, 0.1667, 0.2423], ["N", 0.8333, 0.5, 0.2423], ["N", 0.0, 0.8333, 0.2423], ["N", 1.0, 0.3333, 0.2423], ["H", 0.3333, 1.0, 0.2647], ["H", 0.1667, 0.1667, 0.2647], ["H", 0.3333, 0.5, 0.2647], ["H", 0.5, 0.8333, 0.2647], ["H", 0.6667, 0.6667, 0.2647], ["H", 0.6667, 0.1667, 0.2647], ["H", 0.8333, 0.5, 0.2647], ["H", 0.0, 0.8333, 0.2647], ["H", 1.0, 0.3333, 0.2647], ["O", 0.4479, 0.3962, 0.8122], ["Lu", 0.73, 0.8265, 0.7209], ["Lu", 0.0859, 0.2342, 0.6998], ["O", 0.1474, 0.4814, 0.9359], ["O", 0.0966, 0.6465, 0.6836], ["O", 0.3031, 0.1401, 0.9603], ["O", 0.5237, 0.2211, 0.8455], ["O", 0.8004, 0.5714, 0.8373], ["O", 0.8043, 0.4702, 0.6957], ["O", 0.3288, 0.9012, 0.7185], ["O", 0.5156, 0.3043, 0.8944], ["O", 0.4553, 0.6845, 0.8042], ["Lu", 0.7397, 0.3824, 0.9233], ["O", 0.2214, 0.5925, 0.7909], ["Lu", 0.9745, 0.6996, 0.719], ["O", 0.8034, 0.5789, 0.9007], ["O", 0.7474, 0.6188, 0.731], ["B", 0.8165, 0.1411, 0.7392], ["O", 0.3219, 0.697, 0.8914], ["Lu", 0.6919, 0.8705, 0.7978], ["B", 0.7215, 0.6339, 0.8431], ["O", 0.3203, 0.321, 0.6964], ["O", 0.5334, 0.888, 0.9016], ["Lu", 0.5854, 0.3176, 0.8021], ["O", 0.5152, 0.0052, 0.9645], ["Lu", 0.3091, 0.2593, 0.8873], ["O", 0.177, 0.3083, 0.9602], ["B", 0.1442, 0.9528, 0.8387], ["B", 0.4019, 0.6167, 0.7206], ["B", 0.2032, 0.3935, 0.9375], ["O", 0.3773, 0.7223, 0.7133], ["Lu", 0.4829, 0.5349, 0.7733], ["B", 0.7704, 0.9987, 0.9493], ["O", 0.7592, 0.0043, 0.9186], ["O", 0.1746, 0.9277, 0.8105], ["B", 0.7232, 0.1205, 0.8165], ["Lu", 0.9344, 0.7683, 0.8061], ["O", 0.3195, 0.5169, 0.741], ["O", 0.7011, 0.885, 0.6598], ["O", 0.2349, 0.0641, 0.8558], ["O", 0.4733, 0.3568, 0.7446], ["Lu", 0.3406, 0.0462, 0.6835], ["O", 0.3321, 0.1963, 0.654], ["O", 0.2842, 0.6746, 0.6547], ["O", 0.0891, 0.9039, 0.7439], ["O", 0.5238, 0.6295, 0.71], ["O", 0.7867, 0.0225, 0.7558], ["O", 0.9581, 0.2488, 0.74], ["B", 0.3906, 0.855, 0.896], ["O", 0.3566, 0.9162, 0.8726], ["O", 0.0777, 0.4339, 0.7012], ["O", 0.9372, 0.4121, 0.9097], ["B", 0.6332, 0.5905, 0.9491], ["O", 0.9162, 0.9369, 0.7946], ["O", 0.1016, 0.1296, 0.7396], ["Lu", 0.1676, 0.9046, 0.8938], ["B", 0.7735, 0.5871, 0.7587], ["O", 0.7252, 0.7253, 0.8232], ["O", 0.3264, 0.8777, 0.9219], ["Lu", 0.9202, 0.5131, 0.8672], ["O", 0.9792, 0.4413, 0.6546], ["O", 0.9472, 0.3688, 0.8399], ["O", 0.1278, 0.0257, 0.6968], ["Lu", 0.5552, 0.4583, 0.6994], ["O", 0.0467, 0.0047, 0.9599], ["B", 0.7009, 0.6063, 0.8956], ["O", 0.3479, 0.7257, 0.9581], ["B", 0.7897, 0.4962, 0.6668], ["O", 0.7221, 0.3245, 0.8768], ["O", 0.4423, 0.1191, 0.7884], ["O", 0.6083, 0.0003, 0.822], ["O", 0.168, 0.6887, 0.7395], ["O", 0.6245, 0.2578, 0.9612], ["O", 0.7011, 0.8659, 0.9611], ["B", 0.1434, 0.0367, 0.7302], ["O", 0.9951, 0.9719, 0.6539], ["O", 0.9435, 0.4667, 0.959], ["Lu", 0.4386, 0.6521, 0.9239], ["B", 0.1751, 0.0792, 0.9471], ["Lu", 0.1085, 0.4761, 0.7518], ["B", 0.7929, 0.0168, 0.6697], ["B", 0.0008, 0.9372, 0.6817], ["O", 0.855, 0.1361, 0.8173], ["O", 0.9035, 0.8247, 0.6972], ["O", 0.7456, 0.2517, 0.8076], ["O", 0.7194, 0.1539, 0.7244], ["O", 0.7377, 0.5778, 0.9611], ["O", 0.8131, 0.1402, 0.6562], ["Lu", 0.0041, 0.1432, 0.7787], ["B", 0.4268, 0.2365, 0.7298], ["O", 0.6845, 0.3747, 0.6531], ["O", 0.6506, 0.6184, 0.8692], ["O", 0.2104, 0.3061, 0.7994], ["O", 0.1911, 0.3131, 0.6553], ["O", 0.2748, 0.355, 0.8489], ["Lu", 0.4137, 0.0026, 0.8287], ["B", 0.5863, 0.2818, 0.8717], ["O", 0.3638, 0.8385, 0.7935], ["O", 0.627, 0.1243, 0.9213], ["O", 0.5162, 0.0624, 0.6591], ["O", 0.1795, 0.0824, 0.9158], ["B", 0.584, 0.1254, 0.9504], ["B", 0.1905, 0.6618, 0.8798], ["B", 0.2047, 0.7271, 0.664], ["O", 0.8618, 0.0374, 0.6959], ["O", 0.0966, 0.684, 0.8948], ["B", 0.3123, 0.3412, 0.8204], ["O", 0.1825, 0.812, 0.9617], ["O", 0.3034, 0.4197, 0.916], ["O", 0.5107, 0.5634, 0.9625], ["B", 0.2878, 0.8061, 0.9484], ["O", 0.9132, 0.6379, 0.7659], ["O", 0.6264, 0.6211, 0.9193], ["B", 0.3506, 0.7091, 0.7961], ["B", 0.3229, 0.3209, 0.6649], ["Lu", 0.6945, 0.2236, 0.6843], ["O", 0.457, 0.4512, 0.6561], ["Lu", 0.2828, 0.9423, 0.7651], ["B", 0.052, 0.4996, 0.6795], ["O", 0.6342, 0.7428, 0.7616], ["O", 0.9959, 0.3529, 0.7908], ["O", 0.2107, 0.8499, 0.6552], ["O", 0.3071, 0.1091, 0.7339], ["O", 0.8442, 0.6253, 0.6553], ["B", 0.0112, 0.4539, 0.9349], ["B", 0.8974, 0.2983, 0.8135], ["B", 0.6417, 0.0087, 0.9129], ["Lu", 0.1583, 0.4527, 0.8269], ["O", 0.6755, 0.5176, 0.7793], ["B", 0.2885, 0.7656, 0.7231], ["O", 0.5121, 0.2352, 0.7065], ["O", 0.0312, 0.8438, 0.8523], ["O", 0.8299, 0.124, 0.963], ["O", 0.1547, 0.6086, 0.8528]]}, "structure_after_r2scan": {"lattice_angstrom": [[9.567, 5.524, 0.0], [-9.567, 5.524, 0.0], [0.0, 0.0, 45.526]], "sites_fractional": [["Ga", 0.0017, 0.4977, 0.6149], ["Ga", 0.1719, 0.8396, 0.614], ["Ga", 0.0028, 0.0011, 0.6147], ["Ga", 0.1677, 0.3333, 0.6156], ["Ga", 0.3333, 0.6727, 0.6157], ["Ga", 0.3351, 0.1734, 0.614], ["Ga", 0.4968, 0.4994, 0.6168], ["Ga", 0.6713, 0.8423, 0.6189], ["Ga", 0.5045, 0.0115, 0.6198], ["Ga", 0.6685, 0.3401, 0.6133], ["Ga", 0.8366, 0.6651, 0.6164], ["Ga", 0.8344, 0.1678, 0.6151], ["N", 0.1648, 0.6686, 0.6012], ["N", 0.3387, 0.0068, 0.6019], ["N", 0.1661, 0.167, 0.6004], ["N", 0.3336, 0.5056, 0.6023], ["N", 0.5038, 0.8419, 0.6043], ["N", 0.5025, 0.3388, 0.6005], ["N", 0.6678, 0.6706, 0.605], ["N", 0.8356, 0.0018, 0.6017], ["N", 0.6693, 0.1717, 0.6022], ["N", 0.8383, 0.5022, 0.6005], ["N", 0.0012, 0.8326, 0.6021], ["N", 0.0015, 0.3313, 0.6014], ["Ga", 0.1661, 0.6665, 0.5588], ["Ga", 0.3353, 0.0014, 0.5593], ["Ga", 0.1663, 0.1667, 0.5586], ["Ga", 0.3333, 0.5008, 0.5595], ["Ga", 0.5011, 0.8354, 0.5605], ["Ga", 0.5002, 0.3342, 0.5585], ["Ga", 0.6665, 0.6675, 0.5606], ["Ga", 0.8333, 0.9999, 0.5593], ["Ga", 0.6664, 0.1666, 0.5594], ["Ga", 0.8345, 0.5006, 0.5585], ["Ga", 0.9999, 0.8329, 0.5592], ["Ga", 0.0003, 0.3326, 0.559], ["N", 0.0, 0.5, 0.5452], ["N", 0.1667, 0.8333, 0.5452], ["N", 0.0, 0.0, 0.5452], ["N", 0.1667, 0.3333, 0.5452], ["N", 0.3333, 0.6667, 0.5452], ["N", 0.3333, 0.1667, 0.5452], ["N", 0.5, 0.5, 0.5452], ["N", 0.6667, 0.8333, 0.5452], ["N", 0.5, 0.0, 0.5452], ["N", 0.6667, 0.3333, 0.5452], ["N", 0.8333, 0.6667, 0.5452], ["N", 0.8333, 0.1667, 0.5452], ["Ga", 0.0, 0.5, 0.5022], ["Ga", 0.1667, 0.8333, 0.5022], ["Ga", 0.0, 0.0, 0.5022], ["Ga", 0.1667, 0.3333, 0.5022], ["Ga", 0.3333, 0.6667, 0.5022], ["Ga", 0.3333, 0.1667, 0.5022], ["Ga", 0.5, 0.5, 0.5022], ["Ga", 0.6667, 0.8333, 0.5022], ["Ga", 0.5, 0.0, 0.5022], ["Ga", 0.6667, 0.3333, 0.5022], ["Ga", 0.8333, 0.6667, 0.5022], ["Ga", 0.8333, 0.1667, 0.5022], ["N", 0.1667, 0.6667, 0.4881], ["N", 0.3333, 1.0, 0.4881], ["N", 0.1667, 0.1667, 0.4881], ["N", 0.3333, 0.5, 0.4881], ["N", 0.5, 0.8333, 0.4881], ["N", 0.5, 0.3333, 0.4881], ["N", 0.6667, 0.6667, 0.4881], ["N", 0.8333, 1.0, 0.4881], ["N", 0.6667, 0.1667, 0.4881], ["N", 0.8333, 0.5, 0.4881], ["N", 0.0, 0.8333, 0.4881], ["N", 1.0, 0.3333, 0.4881], ["Ga", 0.1667, 0.6667, 0.4452], ["Ga", 0.3333, 1.0, 0.4452], ["Ga", 0.1667, 0.1667, 0.4452], ["Ga", 0.3333, 0.5, 0.4452], ["Ga", 0.5, 0.8333, 0.4452], ["Ga", 0.5, 0.3333, 0.4452], ["Ga", 0.6667, 0.6667, 0.4452], ["Ga", 0.8333, 1.0, 0.4452], ["Ga", 0.6667, 0.1667, 0.4452], ["Ga", 0.8333, 0.5, 0.4452], ["Ga", 0.0, 0.8333, 0.4452], ["Ga", 1.0, 0.3333, 0.4452], ["N", 0.0, 0.5, 0.4311], ["N", 0.1667, 0.8333, 0.4311], ["N", 0.0, 0.0, 0.4311], ["N", 0.1667, 0.3333, 0.4311], ["N", 0.3333, 0.6667, 0.4311], ["N", 0.3333, 0.1667, 0.4311], ["N", 0.5, 0.5, 0.4311], ["N", 0.6667, 0.8333, 0.4311], ["N", 0.5, 0.0, 0.4311], ["N", 0.6667, 0.3333, 0.4311], ["N", 0.8333, 0.6667, 0.4311], ["N", 0.8333, 0.1667, 0.4311], ["Ga", 0.0, 0.5, 0.3881], ["Ga", 0.1667, 0.8333, 0.3881], ["Ga", 0.0, 0.0, 0.3881], ["Ga", 0.1667, 0.3333, 0.3881], ["Ga", 0.3333, 0.6667, 0.3881], ["Ga", 0.3333, 0.1667, 0.3881], ["Ga", 0.5, 0.5, 0.3881], ["Ga", 0.6667, 0.8333, 0.3881], ["Ga", 0.5, 0.0, 0.3881], ["Ga", 0.6667, 0.3333, 0.3881], ["Ga", 0.8333, 0.6667, 0.3881], ["Ga", 0.8333, 0.1667, 0.3881], ["N", 0.1667, 0.6667, 0.374], ["N", 0.3333, 1.0, 0.374], ["N", 0.1667, 0.1667, 0.374], ["N", 0.3333, 0.5, 0.374], ["N", 0.5, 0.8333, 0.374], ["N", 0.5, 0.3333, 0.374], ["N", 0.6667, 0.6667, 0.374], ["N", 0.8333, 1.0, 0.374], ["N", 0.6667, 0.1667, 0.374], ["N", 0.8333, 0.5, 0.374], ["N", 0.0, 0.8333, 0.374], ["N", 1.0, 0.3333, 0.374], ["H", 0.3333, 1.0, 0.3516], ["H", 0.1667, 0.1667, 0.3516], ["H", 0.3333, 0.5, 0.3516], ["H", 0.5, 0.8333, 0.3516], ["H", 0.6667, 0.6667, 0.3516], ["H", 0.6667, 0.1667, 0.3516], ["H", 0.8333, 0.5, 0.3516], ["H", 0.0, 0.8333, 0.3516], ["H", 1.0, 0.3333, 0.3516], ["Ga", 0.9934, 0.4934, 0.999], ["Ga", 0.1638, 0.8286, 0.0009], ["Ga", 0.0048, 0.9992, 0.999], ["Ga", 0.1652, 0.3286, 0.9998], ["Ga", 0.3318, 0.6719, 0.9995], ["Ga", 0.3271, 0.1615, 0.9998], ["Ga", 0.4977, 0.5043, 0.0016], ["Ga", 0.6711, 0.8376, 0.0008], ["Ga", 0.4991, 0.9987, 0.0041], ["Ga", 0.6598, 0.3232, 0.001], ["Ga", 0.8222, 0.655, 0.9999], ["Ga", 0.8339, 0.16, 0.002], ["N", 0.1611, 0.6589, 0.014], ["N", 0.3297, 0.9968, 0.0153], ["N", 0.1658, 0.1658, 0.0153], ["N", 0.3295, 0.5025, 0.0131], ["N", 0.5004, 0.8308, 0.0148], ["N", 0.4962, 0.3332, 0.0129], ["N", 0.6659, 0.6687, 0.0151], ["N", 0.8396, 0.9968, 0.0155], ["N", 0.6691, 0.1648, 0.0161], ["N", 0.8273, 0.4923, 0.0138], ["N", 0.9934, 0.8241, 0.0126], ["N", 0.9999, 0.3314, 0.0135], ["Ga", 0.1659, 0.6652, 0.0568], ["Ga", 0.3323, 0.9999, 0.0576], ["Ga", 0.1662, 0.1664, 0.0572], ["Ga", 0.3322, 0.5005, 0.0566], ["Ga", 0.5002, 0.8323, 0.0574], ["Ga", 0.499, 0.3329, 0.0566], ["Ga", 0.6674, 0.6677, 0.0574], ["Ga", 0.8348, 0.9994, 0.0575], ["Ga", 0.6677, 0.167, 0.0581], ["Ga", 0.833, 0.4992, 0.0568], ["Ga", 0.9986, 0.8323, 0.0563], ["Ga", 0.0005, 0.3335, 0.0566], ["N", 0.0, 0.5, 0.0711], ["N", 0.1667, 0.8333, 0.0711], ["N", 0.0, 0.0, 0.0711], ["N", 0.1667, 0.3333, 0.0711], ["N", 0.3333, 0.6667, 0.0711], ["N", 0.3333, 0.1667, 0.0711], ["N", 0.5, 0.5, 0.0711], ["N", 0.6667, 0.8333, 0.0711], ["N", 0.5, 0.0, 0.0711], ["N", 0.6667, 0.3333, 0.0711], ["N", 0.8333, 0.6667, 0.0711], ["N", 0.8333, 0.1667, 0.0711], ["Ga", 0.0, 0.5, 0.1141], ["Ga", 0.1667, 0.8333, 0.1141], ["Ga", 0.0, 0.0, 0.1141], ["Ga", 0.1667, 0.3333, 0.1141], ["Ga", 0.3333, 0.6667, 0.1141], ["Ga", 0.3333, 0.1667, 0.1141], ["Ga", 0.5, 0.5, 0.1141], ["Ga", 0.6667, 0.8333, 0.1141], ["Ga", 0.5, 0.0, 0.1141], ["Ga", 0.6667, 0.3333, 0.1141], ["Ga", 0.8333, 0.6667, 0.1141], ["Ga", 0.8333, 0.1667, 0.1141], ["N", 0.1667, 0.6667, 0.1282], ["N", 0.3333, 1.0, 0.1282], ["N", 0.1667, 0.1667, 0.1282], ["N", 0.3333, 0.5, 0.1282], ["N", 0.5, 0.8333, 0.1282], ["N", 0.5, 0.3333, 0.1282], ["N", 0.6667, 0.6667, 0.1282], ["N", 0.8333, 1.0, 0.1282], ["N", 0.6667, 0.1667, 0.1282], ["N", 0.8333, 0.5, 0.1282], ["N", 0.0, 0.8333, 0.1282], ["N", 1.0, 0.3333, 0.1282], ["Ga", 0.1667, 0.6667, 0.1711], ["Ga", 0.3333, 1.0, 0.1711], ["Ga", 0.1667, 0.1667, 0.1711], ["Ga", 0.3333, 0.5, 0.1711], ["Ga", 0.5, 0.8333, 0.1711], ["Ga", 0.5, 0.3333, 0.1711], ["Ga", 0.6667, 0.6667, 0.1711], ["Ga", 0.8333, 1.0, 0.1711], ["Ga", 0.6667, 0.1667, 0.1711], ["Ga", 0.8333, 0.5, 0.1711], ["Ga", 0.0, 0.8333, 0.1711], ["Ga", 1.0, 0.3333, 0.1711], ["N", 0.0, 0.5, 0.1852], ["N", 0.1667, 0.8333, 0.1852], ["N", 0.0, 0.0, 0.1852], ["N", 0.1667, 0.3333, 0.1852], ["N", 0.3333, 0.6667, 0.1852], ["N", 0.3333, 0.1667, 0.1852], ["N", 0.5, 0.5, 0.1852], ["N", 0.6667, 0.8333, 0.1852], ["N", 0.5, 0.0, 0.1852], ["N", 0.6667, 0.3333, 0.1852], ["N", 0.8333, 0.6667, 0.1852], ["N", 0.8333, 0.1667, 0.1852], ["Ga", 0.0, 0.5, 0.2282], ["Ga", 0.1667, 0.8333, 0.2282], ["Ga", 0.0, 0.0, 0.2282], ["Ga", 0.1667, 0.3333, 0.2282], ["Ga", 0.3333, 0.6667, 0.2282], ["Ga", 0.3333, 0.1667, 0.2282], ["Ga", 0.5, 0.5, 0.2282], ["Ga", 0.6667, 0.8333, 0.2282], ["Ga", 0.5, 0.0, 0.2282], ["Ga", 0.6667, 0.3333, 0.2282], ["Ga", 0.8333, 0.6667, 0.2282], ["Ga", 0.8333, 0.1667, 0.2282], ["N", 0.1667, 0.6667, 0.2423], ["N", 0.3333, 1.0, 0.2423], ["N", 0.1667, 0.1667, 0.2423], ["N", 0.3333, 0.5, 0.2423], ["N", 0.5, 0.8333, 0.2423], ["N", 0.5, 0.3333, 0.2423], ["N", 0.6667, 0.6667, 0.2423], ["N", 0.8333, 1.0, 0.2423], ["N", 0.6667, 0.1667, 0.2423], ["N", 0.8333, 0.5, 0.2423], ["N", 0.0, 0.8333, 0.2423], ["N", 1.0, 0.3333, 0.2423], ["H", 0.3333, 1.0, 0.2647], ["H", 0.1667, 0.1667, 0.2647], ["H", 0.3333, 0.5, 0.2647], ["H", 0.5, 0.8333, 0.2647], ["H", 0.6667, 0.6667, 0.2647], ["H", 0.6667, 0.1667, 0.2647], ["H", 0.8333, 0.5, 0.2647], ["H", 0.0, 0.8333, 0.2647], ["H", 1.0, 0.3333, 0.2647], ["O", 0.4452, 0.3943, 0.8109], ["Lu", 0.7304, 0.8285, 0.7214], ["Lu", 0.0823, 0.2354, 0.6992], ["O", 0.1472, 0.4784, 0.9363], ["O", 0.1058, 0.6525, 0.6835], ["O", 0.3017, 0.1348, 0.9605], ["O", 0.5222, 0.2233, 0.8458], ["O", 0.8063, 0.5724, 0.8371], ["O", 0.8216, 0.4726, 0.6953], ["O", 0.3274, 0.9023, 0.7178], ["O", 0.5218, 0.3102, 0.8949], ["O", 0.4559, 0.6888, 0.8028], ["Lu", 0.7408, 0.3827, 0.9231], ["O", 0.2172, 0.5863, 0.7919], ["Lu", 0.9762, 0.7009, 0.7183], ["O", 0.8104, 0.5807, 0.9009], ["O", 0.7468, 0.6135, 0.7296], ["B", 0.8119, 0.1436, 0.7394], ["O", 0.325, 0.6997, 0.8932], ["Lu", 0.691, 0.8706, 0.7983], ["B", 0.7285, 0.636, 0.8429], ["O", 0.318, 0.3225, 0.696], ["O", 0.535, 0.8944, 0.9015], ["Lu", 0.5852, 0.3163, 0.8019], ["O", 0.5136, 0.0087, 0.9644], ["Lu", 0.3134, 0.2623, 0.8879], ["O", 0.1912, 0.3149, 0.9603], ["B", 0.141, 0.9553, 0.8386], ["B", 0.4013, 0.6197, 0.7213], ["B", 0.213, 0.4001, 0.9376], ["O", 0.378, 0.7251, 0.7135], ["Lu", 0.4864, 0.5375, 0.773], ["B", 0.7705, 0.0029, 0.9489], ["O", 0.7609, 0.0106, 0.9183], ["O", 0.1728, 0.9315, 0.8104], ["B", 0.716, 0.1158, 0.8159], ["Lu", 0.9352, 0.7682, 0.8049], ["O", 0.3198, 0.5211, 0.7418], ["O", 0.6973, 0.8871, 0.659], ["O", 0.2332, 0.065, 0.856], ["O", 0.4686, 0.3606, 0.7437], ["Lu", 0.3416, 0.0498, 0.6835], ["O", 0.3309, 0.1981, 0.6536], ["O", 0.2962, 0.6874, 0.6545], ["O", 0.0905, 0.9055, 0.7433], ["O", 0.5233, 0.6321, 0.7108], ["O", 0.7827, 0.0226, 0.7551], ["O", 0.9545, 0.2491, 0.7389], ["B", 0.3899, 0.8575, 0.8964], ["O", 0.3543, 0.9148, 0.8727], ["O", 0.0857, 0.4397, 0.7014], ["O", 0.9385, 0.4099, 0.9097], ["B", 0.6433, 0.5994, 0.9492], ["O", 0.9147, 0.9349, 0.7934], ["O", 0.0996, 0.1295, 0.7385], ["Lu", 0.1644, 0.9029, 0.8931], ["B", 0.7732, 0.5826, 0.7576], ["O", 0.7257, 0.7219, 0.8224], ["O", 0.3258, 0.8807, 0.9223], ["Lu", 0.9233, 0.5089, 0.8669], ["O", 0.9946, 0.4482, 0.654], ["O", 0.9433, 0.3603, 0.8394], ["O", 0.1287, 0.0249, 0.696], ["Lu", 0.5529, 0.462, 0.6988], ["O", 0.0451, 0.0083, 0.9598], ["B", 0.7116, 0.6133, 0.8958], ["O", 0.3486, 0.7279, 0.9581], ["B", 0.7971, 0.4988, 0.6673], ["O", 0.7239, 0.3239, 0.8764], ["O", 0.4419, 0.1188, 0.7881], ["O", 0.5996, 0.9986, 0.8219], ["O", 0.1682, 0.6904, 0.7396], ["O", 0.6224, 0.2614, 0.9612], ["O", 0.6969, 0.8689, 0.9604], ["B", 0.144, 0.038, 0.7295], ["O", 0.9894, 0.979, 0.6542], ["O", 0.9429, 0.4635, 0.9592], ["Lu", 0.4527, 0.665, 0.9241], ["B", 0.1747, 0.079, 0.947], ["Lu", 0.1065, 0.4768, 0.7518], ["B", 0.7886, 0.0177, 0.6695], ["B", 0.0005, 0.9393, 0.6814], ["O", 0.8465, 0.1271, 0.8165], ["O", 0.9032, 0.8272, 0.6968], ["O", 0.7428, 0.2481, 0.8067], ["O", 0.7134, 0.1622, 0.7267], ["O", 0.747, 0.5862, 0.9613], ["O", 0.8133, 0.1436, 0.6562], ["Lu", 0.0021, 0.1395, 0.7778], ["B", 0.4262, 0.2404, 0.7294], ["O", 0.6894, 0.3782, 0.6536], ["O", 0.6622, 0.6265, 0.8695], ["O", 0.201, 0.2855, 0.8012], ["O", 0.1891, 0.314, 0.6549], ["O", 0.2802, 0.3538, 0.8493], ["Lu", 0.4062, 0.0024, 0.8287], ["B", 0.5887, 0.2843, 0.8716], ["O", 0.351, 0.8333, 0.7946], ["O", 0.6272, 0.1289, 0.9214], ["O", 0.5173, 0.0667, 0.6588], ["O", 0.1805, 0.0834, 0.9159], ["B", 0.5818, 0.129, 0.9503], ["B", 0.1927, 0.6552, 0.8813], ["B", 0.2127, 0.7347, 0.6638], ["O", 0.8517, 0.0372, 0.6963], ["O", 0.0983, 0.684, 0.8941], ["B", 0.3109, 0.3338, 0.8205], ["O", 0.1796, 0.8095, 0.9617], ["O", 0.314, 0.4301, 0.9161], ["O", 0.5192, 0.5696, 0.9623], ["B", 0.2866, 0.8068, 0.9483], ["O", 0.9137, 0.6359, 0.7646], ["O", 0.6405, 0.6341, 0.9195], ["B", 0.3453, 0.7069, 0.7965], ["B", 0.3206, 0.3219, 0.6647], ["Lu", 0.694, 0.2253, 0.6854], ["O", 0.4559, 0.4536, 0.6558], ["Lu", 0.2832, 0.9441, 0.7648], ["B", 0.062, 0.5063, 0.6794], ["O", 0.6439, 0.7434, 0.7621], ["O", 0.9932, 0.3438, 0.7904], ["O", 0.2135, 0.8552, 0.655], ["O", 0.3074, 0.1117, 0.7332], ["O", 0.8485, 0.6281, 0.6557], ["B", 0.0114, 0.4504, 0.9351], ["B", 0.8929, 0.2893, 0.813], ["B", 0.643, 0.0149, 0.9126], ["Lu", 0.1539, 0.4391, 0.8267], ["O", 0.6765, 0.5129, 0.7782], ["B", 0.2877, 0.767, 0.723], ["O", 0.5138, 0.2405, 0.7063], ["O", 0.0272, 0.8461, 0.8519], ["O", 0.8313, 0.1274, 0.9629], ["O", 0.1571, 0.588, 0.8557]]}, "definitions": "The barrier for holes is the channel's valence edge less the insulator's, and that for electrons is the insulator's conduction edge less the channel's. By our own rule, the glass's valence edge passes over one filled level for every 20 anions, which in oxides usually puts it 0.2 to 0.7 eV under the highest, and with nitrogen can put it further. Its conduction edge passes over up to as many empty levels that are spread over fewer than ten atoms.", "run_times": ["r²SCAN and HSE06 on the channel's crystal (4 atoms): 11 s on 16 vCPUs (Intel Xeon).", "melt, quench and vibrations of the glass with PET-MAD, 6 runs (120 atoms): 993 to 2,973 s each on 4 vCPUs (AMD EPYC, Intel Xeon).", "r²SCAN relaxation of the glass in the DFT code, 6 runs (120 atoms): 394 to 1,759 s each on 16 vCPUs (Intel Xeon).", "levels of the glass in the DFT code, once with HSE06 and twice with dielectric-dependent PBE0, 6 runs (120 atoms): 572 to 1,559 s each on 16 vCPUs (Intel Xeon).", "melt and quench of the insulator on the channel with PET-MAD, 10 runs (302 atoms): 562 to 1,862 s each on 16 vCPUs (AMD EPYC, Intel Xeon).", "r²SCAN relaxation of the stack in the DFT code, 10 runs (392 atoms): 694 to 1,158 s each on 16 vCPUs (Intel Xeon)."]}